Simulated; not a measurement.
{"formula": "La3Au3Bi4", "space_group": "I-43d", "property": "refractive index and optical absorption", "method": {"name": "r²SCAN+rVV10 by independent particles, moved to HSE06's gap, without excitons, local fields, phonons or spin–orbit coupling", "program": "dft", "known_error": "In our tests on 54 crystals with direct gaps over 1.2 eV, it missed the refractive index measured below the gap by 3% on average, while Abbe numbers were about a quarter too high, and absorption near the edge was often only half the measured."}, "notes": ["If p, d or f levels of Au and Bi form a band edge, spin–orbit coupling mixes them, which can brighten a weak or forbidden transition, though not one that parity forbids. r²SCAN+rVV10 misplaces the f levels of La, so the transitions from or to them are unreliable.", "The onsets share the error of HSE06's gap. In our tests on 56 compounds of Tl, Pb or Bi, HSE06 without spin–orbit coupling missed the measured gap by 0.5 eV on average, and was usually too wide.", "Coordinates of k are in the reciprocal axes of the conventional cell.", "The remaining notes are on the crystal's structure and ground state.", "The ground state's band edges weren't searched for again with spin–orbit coupling, so its gap with that may be too wide. The ground state's two gaps alone don't show whether spin–orbit coupling has inverted the bands.", "Without spin–orbit coupling, the gap in r²SCAN+rVV10 of a compound of Pb, Bi or Po can be far wider than the real one, as it is in PbTe and Bi₂Te₃.", "With spin–orbit coupling a gap in r²SCAN+rVV10 is usually too narrow, unless the bands are inverted, so it needn't be nearer the real one than the gap without."], "caution": "Some of these results are doubtful; see the notes after them.", "values": {"refractive_index_at_long_wavelengths": 5.08, "electronic_permittivity": 25.8, "refractive_index_at_589_nm": 4.48, "abbe_number": null, "onset_of_direct_absorption_at_1_per_μm_eV": 1.07, "onset_above_band_gap_eV": 0.3, "onset_of_direct_absorption_at_10_per_μm_eV": 1.16, "direct_absorption_at_589_nm_per_μm": 80, "efficiency_of_an_ideal_solar_cell_0.5_μm_thick_by_direct_absorption_percent": 21.1}, "structure": {"cell": {"a": 10.334}, "sites": [["La", "12a", 0.375, 0, 0.25], ["Au", "12b", 0.875, 0, 0.25], ["Bi", "16c", 0.0874, 0.0874, 0.0874]], "relaxed_in": "r²SCAN+rVV10", "starting_structure": "a calculated one from the Materials Project"}, "ground_state": {"method": "r²SCAN+rVV10", "program": "dft", "energy_above_hull_meV_per_atom": 0, "magnetic_order": "none"}, "notes_on_the_results": {"notes": ["Every transition is moved up by 0.19 eV, which makes the least direct gap 0.80 eV, as in HSE06. The band gap in HSE06 is 0.77 eV, and without phonons nothing is absorbed between the two.", "The transition across r²SCAN+rVV10's least direct gap, at a point near k = (0.58, 0, 0), is weak: its Kane energy 2|p|²/m is 0.06 eV, as a mean over polarisations. That is summed over the 2 transitions within about 0.03 eV of the lowest. The first transition at that point whose mean Kane energy is 1 eV or more lies 0.41 eV higher.", "Up to 8 eV, the mean ε₂, smoothed, has peaks of 41 at 1.8 eV and 5.7 at 6.5 eV.", "Light of 589 nm lies above the direct gap, so the index there is the real part of a complex one, which we haven't tested and which can change fast with the wavelength. The index doesn't rise from 656 nm to 486, where it is 4.96 and 3.81, so it has no Abbe number.", "Sunlight (AM1.5G) offers 56.3 mA/cm² above the band gap of 0.77 eV, of which a film 500 nm thick on a mirror, with no reflection at its front, absorbs 47.2. With only the radiative loss of a perfect absorber with that gap, a film's efficiency would be 21.1%.", "Spin–orbit coupling, which is left out, narrows the least direct gap by 0.20 eV, and may move the onsets by as much. A solar cell's efficiency could be far from this one.", "Spin–orbit coupling may invert these bands, which would make this spectrum's edge false."]}, "run_times": {"this_property": ["HSE06 single point with band energies (20 atoms, 3×3×3 k-mesh, bands at 3 k-points): 1.8 min on 16 vCPUs (AMD EPYC).", "r²SCAN+rVV10 single point with independent-particle optics (20 atoms, 4×4×4 k-mesh, 171 empty bands): 5.8 min on 16 vCPUs (AMD EPYC).", "r²SCAN+rVV10 single point with independent-particle optics (20 atoms, 4×4×4 k-mesh, 1 k-point for the optics, 103 empty bands): 87 s on 4 vCPUs (AMD EPYC).", "Together these used 2.1 vCPU-hours."]}}